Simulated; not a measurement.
{"formula": "Y2NiCu4Ga3", "space_group": "P-4m2", "property": "electric field gradients and quadrupole couplings", "method": {"name": "r²SCAN", "program": "our DFT code", "known_error": "In our tests on 74 crystals, 83 quadrupole couplings of various elements lay typically 10% from the measured ones, and within 25% four times in five, though small ones can be far off."}, "notes": ["The gradients are for atoms at rest. Vzz is the tensor's principal value of largest size. A coupling is the size of eQVzz/h, for the isotope's tabulated quadrupole moment Q (Stone, IAEA, INDC(NDS)-0833, 2021). A site's number counts its element's sites in the structure's order.", "The gradient at Ni is less sure than the known error says. In our repeats of gradients over 0.3 × 10²¹ V/m² that passed our other checks, our DFT code's and VASP's sizes differed by over a quarter at 17 of 48 sites of Ni and 12 of 44 of Ir, against 4% of all others."], "caution": "Some of these results are doubtful; see the notes after them.", "values": {"sites": {"Y": {"Vzz_1e21_V_per_m2": 1.88, "asymmetry": 0.1}, "Ni": {"Vzz_1e21_V_per_m2": -0.42, "asymmetry": 0.0, "isotope": "61Ni", "quadrupole_coupling_size_MHz": 1.63, "highest_NQR_line_MHz": 0.814}, "Cu1": {"Vzz_1e21_V_per_m2": -0.49, "asymmetry": 0.0, "Vzz_axis": "along c", "isotope": "63Cu", "quadrupole_coupling_size_MHz": 2.59, "highest_NQR_line_MHz": 1.29}, "Cu2": {"Vzz_1e21_V_per_m2": -0.49, "asymmetry": 0.0, "Vzz_axis": "along c", "isotope": "63Cu", "quadrupole_coupling_size_MHz": 2.63, "highest_NQR_line_MHz": 1.31}, "Cu3": {"Vzz_1e21_V_per_m2": 0.3, "asymmetry": 0.19, "Vzz_axis": "at right angles to c", "isotope": "63Cu", "quadrupole_coupling_size_MHz": 1.6, "highest_NQR_line_MHz": 0.804}, "Ga1": {"Vzz_1e21_V_per_m2": -1.73, "asymmetry": 0.0, "isotope": "69Ga", "quadrupole_coupling_size_MHz": 7.13, "highest_NQR_line_MHz": 3.57}, "Ga2": {"Vzz_1e21_V_per_m2": 0.63, "asymmetry": 0.44, "isotope": "69Ga", "quadrupole_coupling_size_MHz": 2.61, "highest_NQR_line_MHz": 1.34}}}, "structure": {"cell": {"a": 4.03, "c": 10.065}, "sites": [["Y", "2g", 0, 0.5, 0.2442], ["Ni", "1a", 0, 0, 0], ["Cu", "1c", 0.5, 0.5, 0.5], ["Cu", "1d", 0, 0, 0.5], ["Cu", "2g", 0, 0.5, 0.8691], ["Ga", "1b", 0.5, 0.5, 0], ["Ga", "2g", 0, 0.5, 0.6327]], "relaxed_in": "r²SCAN", "starting_structure": "a calculated one from the Alexandria database"}, "ground_state": {"method": "r²SCAN", "program": "our DFT code", "energy_above_hull_meV_per_atom": 92, "magnetic_order": "none"}, "notes_on_the_results": {"notes": ["At Cu1, a coarser mesh of k-points changes the gradient by 7%.", "By Löwdin's projections, Cu1's d orbitals hold 9.70 electrons, and dxy + dx²−y² − (dxz + dyz)/2 − dz² is +0.01, with z along the axis of Vzz; Cu2's d orbitals hold 9.69 electrons, and dxy + dx²−y² − (dxz + dyz)/2 − dz² is +0.01, with z along the axis of Vzz; Cu3's d orbitals hold 9.69 electrons, and dxy + dx²−y² − (dxz + dyz)/2 − dz² is +0.01, with z along the axis of Vzz. These counts move charge from anions to cations, so they compare only between sites with like neighbours, and to about 0.03 electron. A positive imbalance makes Vzz more positive, but uneven p orbitals, which aren't counted, often outweigh it.", "At Y, Ni, Ga1 and Ga2, a coarser mesh of k-points may change the gradient by up to a quarter, or by 0.04 × 10²¹ V/m² where it is small."]}, "run_times": {"this_property": ["Our DFT code, r²SCAN single point with electric field gradients (10 atoms, 2,400 k-points): 34 s on 16 vCPUs (AMD EPYC).", "Our DFT code, r²SCAN single point with electric field gradients (10 atoms, 1,152 k-points): 1.8 min on 4 vCPUs (Intel Xeon).", "Our DFT code, r²SCAN single point (10 atoms, 576 k-points): 83 s on 4 vCPUs (Intel Xeon).", "Together these used 22 vCPU-minutes."]}}